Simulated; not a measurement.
{"formula": "Ca4FeGa3O10", "space_group": "P2_1/c", "property": "refractive index and optical absorption", "method": {"name": "r²SCAN+U by independent particles, moved to HSE06's gap, without excitons, local fields, phonons or spin–orbit coupling", "program": "dft", "known_error": "We have no test on magnets, and in our tests on 54 other crystals with direct gaps over 1.2 eV, it missed the refractive index measured below the gap by 3% on average."}, "notes": ["In a magnet one shift for all transitions is crude, and those within an ion's own shell, which colour many such crystals, are missing.", "The onsets share the error of HSE06's gap. In our tests on 44 magnetic insulators of 3d metals, HSE06 missed the measured gap, mostly an edge of absorption, by 0.7 eV on average, and was usually too wide.", "The remaining notes are on the crystal's structure and ground state.", "In our tests on oxides, the gap in r²SCAN with a U missed measured ones by 0.5 eV on average, and was about as often too wide as too narrow.", "r²SCAN+U can choose the wrong magnetic order, or give one to a crystal that really has none."], "caution": "Some of these results are doubtful; see the notes after them.", "values": {"refractive_index_at_long_wavelengths": 1.89, "electronic_permittivity": 3.58, "refractive_index_at_589_nm": 1.93, "refractive_index_at_589_nm_by_polarisation": {"nearly perpendicular to the ab plane": 1.92, "along b": 1.94, "at 7° from a": 1.95}, "birefringence_at_long_wavelengths": 0.022, "birefringence_at_589_nm": 0.028, "abbe_number": 29, "onset_of_direct_absorption_at_1_per_μm_eV": 3.73, "onset_above_band_gap_eV": 0.05, "onset_of_direct_absorption_at_10_per_μm_eV": 4.68, "direct_absorption_at_589_nm_per_μm": 0, "efficiency_of_an_ideal_solar_cell_0.5_μm_thick_by_direct_absorption_percent": 0.3}, "structure": {"cell": {"a": 5.596, "b": 5.384, "c": 15.632, "beta": 110.94}, "sites": [["Ca", "4e", 0.0823, 0.0198, 0.6082], ["Ca", "4e", 0.3664, 0.0199, 0.892], ["Fe", "2a", 0, 0, 0], ["Ga", "2d", 0.5, 0, 0.5], ["Ga", "4e", 0.3192, 0.5487, 0.7505], ["O", "4e", 0.0678, 0.0306, 0.1426], ["O", "4e", 0.2542, 0.7351, 0.0157], ["O", "4e", 0.2841, 0.0302, 0.3585], ["O", "4e", 0.2831, 0.2391, 0.0161], ["O", "4e", 0.3779, 0.6042, 0.25]], "relaxed_in": "r²SCAN+U (U = 2.5 eV on Fe)", "starting_structure": "a calculated one from the Materials Project"}, "ground_state": {"method": "r²SCAN+U", "program": "dft", "energy_above_hull_meV_per_atom": 8, "magnetic_order": "antiferromagnetic"}, "notes_on_the_results": {"notes": ["Every transition is moved up by 1.08 eV, which makes the least direct gap 3.72 eV, as in HSE06. The band gap in HSE06 is 3.68 eV, and without phonons nothing is absorbed between the two.", "The transition across r²SCAN+U's least direct gap is weak: its Kane energy 2|p|²/m is 0.02 eV, as a mean over polarisations. That is summed over the 2 transitions within about 0.03 eV of the lowest. The first transition at that point whose mean Kane energy is 1 eV or more lies 1.38 eV higher.", "Some polarisation reaches 1 per μm at 3.72 eV, but from 4.10 to 4.31 eV none does, and only at 4.36 eV do they all. The first polarisation lies along a and the last at 16° from c, 58° apart. In between, the strongest absorption falls back to 0.13 per μm, at 4.14 eV.", "Up to 11 eV, the mean ε₂, smoothed by 0.1 eV, has peaks of 2.4 at 5.0 eV, 2.1 at 5.4 eV and 4.0 at 9.4 eV.", "A weaker band lies below the main absorption, and the onset at 1 per μm may be either's."]}, "run_times": {"this_property": ["HSE06 single point with band energies (72 atoms, 9 k-points, bands at 3 k-points, spin-polarised): 1.8 min on 32 vCPUs (AMD EPYC).", "r²SCAN+U single point with independent-particle optics (72 atoms, 48 k-points, 24-point k-mesh for the optics, 606 bands, k·p interpolation between the k-points, spin-polarised): 4.7 min on 16 vCPUs (AMD EPYC).", "r²SCAN+U single point with independent-particle optics (72 atoms, 48 k-points, 1 k-point for the optics, 207 empty bands, spin-polarised): 5.2 min on 16 vCPUs (AMD EPYC).", "Together these used 3.6 vCPU-hours."]}}